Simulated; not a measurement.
{"formula": "V8C7", "space_group": "P4_332", "property": "a calculation that gave no result", "of": {"calculation": "the Boltzmann equation for a metal", "settings": {"spin-orbit": false, "functional": "PBEsol"}}, "method": {"name": "An attempt at harmonic phonons and their coupling to the electrons by linear response in PBEsol, without spin–orbit coupling, and then at the Boltzmann equation", "program": "dft"}, "structure": {"cell": {"a": 8.3}, "sites": [["V", "8c", 0.3783, 0.3783, 0.3783], ["V", "24e", 0.1051, 0.1312, 0.8779], ["C", "4a", 0.125, 0.125, 0.125], ["C", "12d", 0.125, 0.3742, 0.8758], ["C", "12d", 0.125, 0.6293, 0.6207]], "relaxed_in": "r²SCAN", "starting_structure": "a calculated one from the Materials Project"}, "ground_state": {"method": "r²SCAN", "program": "dft", "energy_above_hull_meV_per_atom": 3, "magnetic_order": "none"}, "notes_on_the_results": {"notes": ["No value is given. The calculation needed more memory than a run is given here. For the linear response, the crystal was first relaxed again in PBEsol, where its volume is 2.1% smaller. It's in PBEsol since the DFT code's linear response in r²SCAN could have outlasted the time that we give a run."]}, "run_times": {"this_calculation": ["PBEsol single point (60 atoms, 3×3×3 k-mesh): 75 s on 4 vCPUs (Intel Xeon).", "PBEsol single point (60 atoms, 256 k-points): 39 s on 16 vCPUs (AMD EPYC).", "PBEsol relaxation (60 atoms, 5×5×5 k-mesh, 6 steps): 42 s on 16 vCPUs (AMD EPYC).", "PBEsol DFPT electron–phonon coupling with its ground state, Boltzmann resistivity and Eliashberg equations, out of memory (60 atoms, 32 k-points, 4-point q-mesh): 14 h on 60 vCPUs (Intel Xeon).", "Together these used 861 vCPU-hours."]}}